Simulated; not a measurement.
{"title": "HF turning SH into H₂S, with H₂O as the proton's relay, on zinc-blende ZnS(110), with one H₂S for each top Zn, a third of them split into SH and H", "sort": "an anion's removal by an acid", "process": "chemical etching, by neutral molecules or atoms in a vacuum, with no ions, light or solvent", "equation": "*Zn + *SH + HF(g) + H₂O(g) → *Zn–F + H₂O(g) + H₂S(g)", "notation": "A star marks an atom that is bound to the rest of the solid, a dot a dangling bond, and (g) one molecule or atom in the gas.", "surface": "zinc-blende ZnS(110), with one H₂S for each top Zn, a third of them split into SH and H.", "molecules": ["HF, hydrogen fluoride", "H₂O, water"], "series": [{"series": "A molecule parts over two of the surface's atoms (the proton's relay: H₂O; the surface: zinc-blende ZnS(110), with one H₂S for each top Zn, a third of them split into SH and H; the atoms to which its halves are drawn: Zn and SH)", "what_changes": "the etchant", "here": "HF"}, {"series": "A molecule parts over two of the surface's atoms (the etchant: HF; the surface: zinc-blende ZnS(110), with one H₂S for each top Zn, a third of them split into SH and H; the atoms to which its halves are drawn: Zn and SH)", "what_changes": "the proton's relay", "here": "H₂O"}], "method": {"slab": "The slab was cut from the bulk crystal, with 5 atomic layers and a bare, relaxed back. The lowest 2 are held. The top's arrangement is the lowest in DFT of several that annealing with the learned potential PET-MAD-S proposed. For this record DFT relaxed all but the 24 held atoms of the slab's 78 (Zn₃₀H₁₂S₃₆), in a periodic cell of 11.39 by 10.74 Å at 90° (1.22 nm²) that is 25 Å high.", "dft": "Plane-wave PAW DFT, with a cutoff of 570 eV (around which the plane waves fade out), a 2×2 mesh of k-points shifted from Γ by 0.5 and 0.5 of a step, Gaussian smearing of 0.01 eV and a dipole correction. Each gas is one molecule in a box, at the same cutoff. Structures were converged on r²SCAN+rVV10's own forces, to 0.03 eV/Å unless a doubt says otherwise, by our optimiser, in which a learned potential only chooses the next point. Each energy is then a single point with a search for lower electronic states, magnetic ones included. The values in HSE06-D3(BJ), rev-vdW-DF2, RPBE and ωB97M-V are such single points on r²SCAN+rVV10's structures, and not those methods' own minima or saddles. RPBE has no dispersion term, so can put a state that dispersion binds, as it does a large adsorbed molecule, far too high.", "search": "Paths were searched with the potential PET-MAD (PET-MAD-S 1.6, learned from r²SCAN without spin), with D3(BJ) added. From 8 choices of reacting atoms it relaxed 179 poses with the bonds half made, tried to climb from 27 of them to saddles, and drove the bonds from 16 other starts, and found 22 paths, repeats included. The choices were of these sorts: over two bonded atoms; over two atoms that aren't bonded. 6 of the lowest paths were then tried in DFT. The record gives one that runs downhill from the gas if there is one, and otherwise the lowest, preferring those without side reactions. Each saddle has a negative curvature in DFT, and was followed down on both sides. A lower path, or another reaction altogether, may exist. Any barrier between the gas and the path's start wasn't searched for in DFT. Beside those counts, a second search from 40 new starts, with another learned potential, offered DFT two further paths. The lowest product was also sought by a second search, from new starts.", "zero_point_terms": "They are harmonic, from the vibrations of 19 atoms at and around the reacting bonds, with all the others held.", "warnings": "The optimiser's points go through the program's interface for dynamics, which can warn of a trajectory's energy whenever the search jumps to an unrelated structure. A real change of electronic state at a given structure shows against its single point, and is then listed as a doubt."}, "known_errors": ["This sort of step hasn't been checked against measurements. Where 17 saddles from the same search were set against experiments, mostly for small molecules on silicon and metals, r²SCAN+rVV10's energy from the gas was off by 0.38 eV on average (70% of their mean size), and too low in 16.", "In a random 44 steps with a whole barrier, a harder search from another seed moved that by a mean 0.04 eV (3%), and lowered no highest saddle by over 0.05 eV, but in two it found only a barrier 0.3 or 0.5 eV (5 or 48%) higher. Of eight with a partial or stray path, it lowered one by 1.05 eV (75% of those barriers' mean). Of 11 with no barrier, it gave a saddle in one. ", "Energies are electronic ones, extrapolated to no smearing, with no zero-point, thermal or entropy terms and no spin–orbit coupling. They hold for this slab and coverage, and the slab's size wasn't varied for this case."], "doubts": ["Some of these results are doubtful; see the notes after them."], "reacting_bonds": {"mechanism_searched": "The molecule's F goes to Zn. Its H goes to SH, which leaves as H₂S. The proton goes by way of H₂O, which takes it and gives up one of its own.", "site_and_mechanism": "over two atoms that aren't bonded", "bonds_to_form": ["Zn49–F79", "O81–H80", "S63–H82"], "bonds_to_break": ["F79–H80", "O81–H82"], "bonds_free_to_break_or_stay": ["S63–Zn50"]}, "outcome": "One saddle was found on the path. The step's largest rise is from the adsorbed complex to the products apart. The path's end is barely a minimum, and would hardly last.", "values": [{"quantity": "barrier", "definition": "The energy of the saddle less that of the adsorbed complex. The path itself starts 0.16 eV above the latter, and no barrier between those two was calculated.", "eV": {"r²SCAN+rVV10": 1.1, "HSE06-D3(BJ)": 1.24, "rev-vdW-DF2": 1.06, "RPBE": 1.23, "ωB97M-V": 1.34}, "agreement": "The slab's 4 methods with dispersion span 0.28 eV, or 25% of r²SCAN+rVV10's value.", "zero_point_term_to_add_eV": {"r²SCAN+rVV10": -0.11}}, {"quantity": "saddle's energy from the gas", "definition": "The energy of the saddle less that of the reactants apart. It's negative where the saddle lies below the gas's level.", "eV": {"r²SCAN+rVV10": -0.1, "HSE06-D3(BJ)": 0.13, "rev-vdW-DF2": -0.03, "RPBE": 0.72, "ωB97M-V": 0.23}, "agreement": "The slab's 4 methods with dispersion disagree on the sign, and span 0.33 eV. RPBE, without dispersion, has the opposite sign to r²SCAN+rVV10.", "zero_point_term_to_add_eV": {"r²SCAN+rVV10": 0.06}}, {"quantity": "reverse barrier", "definition": "The energy of the saddle less that of the path's end.", "eV": {"r²SCAN+rVV10": 0.0, "HSE06-D3(BJ)": 0.0, "rev-vdW-DF2": 0.0, "RPBE": 0.0, "ωB97M-V": 0.03}, "agreement": "The slab's 4 methods with dispersion span 0.03 eV.", "zero_point_term_to_add_eV": {"r²SCAN+rVV10": -0.02}}, {"quantity": "largest rise, with further reactions", "definition": "Each method's own largest rise from one state to a later one, between the reactants and the products, among the states that it calculated. In r²SCAN+rVV10 it's from the adsorbed complex to the products apart. It isn't that of the equation as written, since other bonds have changed too (in the surface after the step, H70–F79 formed).", "eV": null, "withheld_because": ["The surface after the step isn't the equation's product, since Zn49–F79 parted again as it relaxed."]}, {"quantity": "adsorption energy", "definition": "The energy of the adsorbed complex less that of the reactants apart. It's negative where the gas binds, before it reacts. Only places near the reacting sites were searched.", "eV": {"HSE06-D3(BJ)": -1.1, "rev-vdW-DF2": -1.08, "RPBE": -0.51, "ωB97M-V": -1.11}, "zero_point_term_to_add_eV": {"r²SCAN+rVV10": 0.16}}, {"quantity": "reaction energy, with further reactions", "definition": "The energy of the products apart less that of the reactants apart. It's negative where the step releases energy. The surface after was relaxed from this path's end, and may not be in its lowest form. It isn't that of the equation as written, since other bonds have changed too (in the surface after the step, H70–F79 formed).", "eV": null, "withheld_because": ["The surface after the step isn't the equation's product, since Zn49–F79 parted again as it relaxed."]}, {"quantity": "reaction energy to the lowest product found", "definition": "The same equation's energy, to the lowest product of a separate search over sites and conformers, which a learned potential proposed and DFT relaxed. No path to that product was calculated. This case's series take this value. Its route or site: over two bonded atoms. In it Zn49 is bonded to F79, S56, S43 and S60; F79 is bonded to Zn49.", "eV": {"r²SCAN+rVV10": 0.12, "HSE06-D3(BJ)": 0.37, "rev-vdW-DF2": 0.15, "RPBE": -0.08, "ωB97M-V": 0.2}, "agreement": "The slab's 4 methods with dispersion agree on the sign, and span 0.25 eV, or 208% of r²SCAN+rVV10's value. RPBE, without dispersion, has the opposite sign to r²SCAN+rVV10."}, {"quantity": "reaction energy before anything leaves", "definition": "The energy of the path's end less that of the reactants apart.", "eV": {"r²SCAN+rVV10": -0.1, "HSE06-D3(BJ)": 0.13, "rev-vdW-DF2": -0.02, "RPBE": 0.72, "ωB97M-V": 0.2}, "agreement": "The slab's 4 methods with dispersion disagree on the sign, and span 0.30 eV. RPBE, without dispersion, has the opposite sign to r²SCAN+rVV10.", "zero_point_term_to_add_eV": {"r²SCAN+rVV10": 0.08}}, {"quantity": "desorption energy of what leaves, with further reactions", "definition": "The energy of the products apart less that of the path's end. It includes the surface's relaxation afterwards, and no barrier to it was searched for. It isn't that of the equation as written, since other bonds have changed too (in the surface after the step, H70–F79 formed).", "eV": null, "withheld_because": ["The surface after the step isn't the equation's product, since Zn49–F79 parted again as it relaxed."]}], "rate_constants": {"about": "log₁₀ of rates in s⁻¹ over one saddle at one site, by harmonic transition-state theory. Each takes its method's energies, and r²SCAN+rVV10's quantum vibrations of the atoms that the zero-point terms cover, with those under 50 cm⁻¹ raised to that. The spread is that of the methods with dispersion. It isn't the whole error, since tunnelling, other paths, anharmonic motion and the other atoms' entropy are left out. None is given where a barrier is too low for the theory, or from a molecule that the method binds by under 3kT. They haven't been checked against measurements, and aren't rates of growth or etching.", "tables": [{"of": "From the adsorbed complex over the saddle. The molecule can desorb instead, so this doesn't rank gases by how readily they react. The products lie above this saddle, so the whole step can be far slower.", "rates": [{"celsius": 25, "log10_per_second": {"r²SCAN+rVV10": -4.9, "HSE06-D3(BJ)": -7.1, "rev-vdW-DF2": -4.1, "RPBE": -7.1, "ωB97M-V": -8.9}, "spread_in_decades": 4.8}, {"celsius": 250, "log10_per_second": {"r²SCAN+rVV10": 2.3, "HSE06-D3(BJ)": 1.0, "rev-vdW-DF2": 2.7, "RPBE": 1.0, "ωB97M-V": 0.0}, "spread_in_decades": 2.7}, {"celsius": 600, "log10_per_second": {"r²SCAN+rVV10": 6.1, "HSE06-D3(BJ)": 5.3, "rev-vdW-DF2": 6.3, "RPBE": 5.3, "ωB97M-V": 4.7}, "spread_in_decades": 1.6}]}]}, "notes": ["The search met a form of the surface 0.08 eV below the one that it began from, and energies count from the lower. A state that doesn't share that form may be too high by about as much."], "states": {"about": "All of these are r²SCAN+rVV10's, unless a key names another method. An atom's number is its place in the cell, and a bonded neighbour is any atom within about 1.3 times the sum of the covalent radii, which at a saddle can be a mere contact. Energies count from the surface before the step, with any arriving gas far away. An imaginary wavenumber is from DFT's curvature along a direction that the optimiser's model gave, so its size is a lower limit. Stiff vibrations are the harmonic ones above 1300 cm⁻¹, of the atoms around the reacting bonds alone. A slab's gap and edges are those of the whole thin slab at its k-points, surface states and underside included, so they aren't the material's own. Those points omit Γ, so they can overstate even the slab's gap, and serve only to compare states. Where a molecule has no bound empty level, its LUMO is a state of its box. The dipole is the whole cell's, and is positive where its positive end is on top.", "in_order": [{"state": "the surface before the step", "is": "a minimum", "lengths_Å": {"S63–Zn50": 2.27}, "stiff_vibrations_per_cm": [2568, 2572, 2581, 2586], "bonded_neighbours_Å": {"Zn49": "S61 2.27, S56 2.29, S43 2.33, S60 2.46", "Zn50": "S63 2.27, S59 2.29, S44 2.33, S55 2.46", "S63": "H64 1.35, Zn50 2.27"}, "bader_charges_e": {"Zn49": 0.95, "Zn50": 0.95, "S63": -0.52}, "gap_eV": {"r²SCAN+rVV10": 3.69, "HSE06-D3(BJ)": 4.4}, "band_edges_from_the_vacuum_eV": {"r²SCAN+rVV10": {"highest_filled": -6.07, "lowest_empty": -2.38}, "HSE06-D3(BJ)": {"highest_filled": -6.53, "lowest_empty": -2.13}}, "dipole_e_Å": 0.3}, {"state": "the first arriving gas", "is": "a molecule of HF", "lengths_Å": {"F79–H80": 0.92}, "stiff_vibrations_per_cm": [4095], "bonded_neighbours_Å": {"F79": "H80 0.92", "H80": "F79 0.92"}, "bader_charges_e": {"F79": -0.72, "H80": 0.72}, "homo_lumo_gap_eV": {"r²SCAN+rVV10": 9.73, "HSE06-D3(BJ)": 10.74}}, {"state": "the second arriving gas", "is": "a molecule of H₂O", "lengths_Å": {"O81–H82": 0.96}, "stiff_vibrations_per_cm": [1643, 3811, 3912], "bonded_neighbours_Å": {"O81": "H82 0.96, H83 0.96", "H82": "O81 0.96"}, "bader_charges_e": {"O81": -1.14, "H82": 0.57}, "homo_lumo_gap_eV": {"r²SCAN+rVV10": 7.22, "HSE06-D3(BJ)": 7.97}}, {"state": "the adsorbed complex", "is": "a minimum off the path, the lowest that was found with the gas whole, which may lie at another site", "lengths_Å": {"O81–H80": 1.44, "F79–H80": 1.0, "O81–H82": 0.98, "H82–S61": 2.31, "F79–H70": 1.99}, "stiff_vibrations_per_cm": [1620, 2534, 2541, 2602, 2616, 2637, 3484, 3682], "bonded_neighbours_Å": {"S61": "H62 1.35, Zn49 2.28", "H70": "S69 1.35", "F79": "H80 1.00", "H80": "F79 1.00", "O81": "H83 0.97, H82 0.98", "H82": "O81 0.98"}, "bader_charges_e": {"S61": -0.55, "H70": 0.11, "F79": -0.79, "H80": 0.72, "O81": -1.19, "H82": 0.6, "sum over the atoms from the gas": -0.06}, "gap_eV": {"r²SCAN+rVV10": 3.7, "HSE06-D3(BJ)": 4.4}, "dipole_e_Å": 0.25}, {"state": "the path's start", "is": "a minimum", "energy_eV": -1.04, "lengths_Å": {"Zn49–F79": 4.35, "O81–H80": 1.5, "S63–H82": 2.22, "F79–H80": 0.98, "O81–H82": 0.98, "S63–Zn50": 2.3}}, {"state": "the saddle", "is": "a saddle", "energy_eV": -0.1, "lengths_Å": {"Zn49–F79": 2.16, "O81–H80": 1.06, "S63–H82": 1.44, "F79–H80": 1.33, "O81–H82": 1.52, "S63–Zn50": 2.4}, "angles_deg": {"H80–F79–Zn49": 142, "F79–H80–O81": 173, "H82–O81–H80": 98, "O81–H82–S63": 170, "Zn50–S63–H82": 117}, "imaginary_wavenumber_per_cm": 80, "stiff_vibrations_per_cm": [1522, 1660, 2225, 2385, 2411, 2682, 2684, 3842], "bonded_neighbours_Å": {"Zn49": "F79 2.16, S61 2.31, S56 2.33, S60 2.50, S43 2.64", "Zn50": "S59 2.24, S44 2.30, S55 2.40, S63 2.40", "S63": "H64 1.36, H82 1.44, Zn50 2.40", "F79": "Zn49 2.16", "H80": "O81 1.06", "O81": "H83 0.96, H80 1.06", "H82": "S63 1.44"}, "bader_charges_e": {"Zn49": 1.07, "Zn50": 0.96, "S63": -0.34, "F79": -0.8, "H80": 0.68, "O81": -1.21, "H82": 0.31}, "gap_eV": {"r²SCAN+rVV10": 3.66, "HSE06-D3(BJ)": 4.36}, "dipole_e_Å": 0.79}, {"state": "the path's end", "is": "a minimum", "energy_eV": -0.1, "lengths_Å": {"Zn49–F79": 2.11, "O81–H80": 1.04, "S63–H82": 1.41, "F79–H80": 1.36, "O81–H82": 1.6, "S63–Zn50": 2.41}, "stiff_vibrations_per_cm": [1609, 1853, 2378, 2396, 2430, 2681, 2681, 3848], "bonded_neighbours_Å": {"Zn49": "F79 2.11, S61 2.31, S56 2.33, S60 2.51, S43 2.67", "Zn50": "S59 2.24, S44 2.30, S55 2.39, S63 2.41", "S63": "H64 1.37, H82 1.41, Zn50 2.41", "F79": "Zn49 2.11", "H80": "O81 1.04", "O81": "H83 0.96, H80 1.04", "H82": "S63 1.41"}, "bader_charges_e": {"Zn49": 1.08, "Zn50": 0.96, "S63": -0.3, "F79": -0.8, "H80": 0.68, "O81": -1.22, "H82": 0.27}, "gap_eV": {"r²SCAN+rVV10": 3.66, "HSE06-D3(BJ)": 4.36}, "dipole_e_Å": 0.79}, {"state": "the surface after the step", "is": "a minimum", "lengths_Å": {"Zn49–F79": 4.17}, "stiff_vibrations_per_cm": [2291, 2640, 2666], "bonded_neighbours_Å": {"Zn49": "S61 2.27, S56 2.30, S43 2.35, S60 2.43", "Zn50": "S59 2.19, S44 2.23, S55 2.32", "F79": "H70 0.99"}, "bader_charges_e": {"Zn49": 0.95, "Zn50": 0.91, "F79": -0.78}, "gap_eV": {"r²SCAN+rVV10": 3.55, "HSE06-D3(BJ)": 4.26}, "band_edges_from_the_vacuum_eV": {"r²SCAN+rVV10": {"highest_filled": -6.19, "lowest_empty": -2.64}, "HSE06-D3(BJ)": {"highest_filled": -6.66, "lowest_empty": -2.41}}, "dipole_e_Å": 0.15, "other_bonds_since_the_reactants": "H70–F79 formed, and S69–H70 parted"}, {"state": "the first leaving gas", "is": "a molecule of H₂O", "lengths_Å": {"O81–H80": 0.96}, "stiff_vibrations_per_cm": [1642, 3812, 3914], "bonded_neighbours_Å": {"H80": "O81 0.96", "O81": "H83 0.96, H80 0.96"}, "bader_charges_e": {"H80": 0.57, "O81": -1.14}, "homo_lumo_gap_eV": {"r²SCAN+rVV10": 7.22, "HSE06-D3(BJ)": 7.97}}, {"state": "the second leaving gas", "is": "a molecule of H₂S", "lengths_Å": {"S63–H82": 1.34}, "stiff_vibrations_per_cm": [2704, 2717], "bonded_neighbours_Å": {"S63": "H64 1.34, H82 1.34", "H82": "S63 1.34"}, "bader_charges_e": {"S63": 0.06, "H82": -0.03}, "homo_lumo_gap_eV": {"r²SCAN+rVV10": 6.18, "HSE06-D3(BJ)": 6.45}}]}, "structures": {"about": "Positions in Å of the reacting groups and the atoms that hold them, with the vacuum along +z. The minima and saddles are r²SCAN+rVV10's. The slab is periodic in its plane, so two bonded atoms may be printed a cell apart.", "the path's start": "S43 3.78 1.33 11.85; S44 3.80 -4.04 11.87; Zn49 4.02 0.11 13.82; Zn50 3.59 -5.34 13.79; S55 5.64 -6.62 13.56; S56 5.73 -1.42 13.82; S59 1.86 -6.82 13.83; S60 1.96 -1.19 13.58; S61 3.99 1.42 15.69; S63 3.76 -4.14 15.74; H64 4.28 -3.01 15.19; F79 1.16 -1.37 16.75; H80 1.66 -1.87 17.41; O81 2.48 -2.76 18.30; H82 2.98 -3.30 17.65; H83 3.15 -2.30 18.82", "the saddle": "S43 3.78 1.25 12.00; S44 3.80 -4.02 11.83; Zn49 3.96 -0.01 14.31; Zn50 3.62 -5.42 13.65; S55 5.73 -6.55 13.50; S56 5.73 -1.46 13.90; S59 1.87 -6.81 13.84; S60 1.95 -1.27 13.50; S61 4.32 1.89 15.58; S63 4.14 -4.33 15.72; H64 4.64 -3.18 15.19; F79 3.04 -0.68 16.14; H80 2.51 -1.76 16.70; O81 2.08 -2.67 17.04; H82 3.07 -3.63 16.38; H83 2.11 -2.69 18.00", "the path's end": "S43 3.78 1.25 12.00; S44 3.80 -4.02 11.83; Zn49 3.96 -0.02 14.34; Zn50 3.62 -5.43 13.64; S55 5.73 -6.55 13.49; S56 5.73 -1.46 13.90; S59 1.87 -6.81 13.84; S60 1.95 -1.27 13.50; S61 4.33 1.89 15.58; S63 4.14 -4.33 15.72; H64 4.64 -3.17 15.19; F79 3.05 -0.69 16.13; H80 2.48 -1.78 16.72; O81 2.04 -2.66 17.06; H82 3.08 -3.66 16.36; H83 2.06 -2.67 18.02"}, "notes_on_the_results": {"doubts": ["Its whole H₂S molecules would probably leave at the temperatures of deposition.", "By the surface after the step, H70–F79 formed, and S69–H70 parted too. The equation doesn't show that, and the energies include it.", "Another proposed path, which might be lower, came to nothing in DFT. It reacted in another way first."]}, "run_times": ["search for the step's paths with the learned potential PET-MAD and D3(BJ) (83 atoms): 1,622 s on 16 vCPUs (Intel Xeon).", "starts for a second search with the learned potential PET-MAD and D3(BJ) (83 atoms): 353 s on 8 vCPUs (AMD EPYC).", "searches for saddles and their ends with a learned potential, and not DFT (83 atoms): 69 s on one shared H100.", "single points on a second search's paths with the learned potential PET-MAD and D3(BJ) (83 atoms): 137 s on 4 vCPUs (Intel Xeon).", "r²SCAN+rVV10 relaxation, with the learned potential PET-MAD choosing the steps, 16 runs (77 to 83 atoms): 64 to 237 s each on 16 vCPUs (AMD EPYC, Intel Xeon).", "r²SCAN+rVV10 single point, with a search for lower electronic states, 19 runs (77 to 83 atoms): 77 to 439 s each on 16 vCPUs (AMD EPYC, AMD EPYC 9755, Intel Xeon).", "r²SCAN+rVV10 relaxation of a molecule in the DFT code, with the learned potential PET-MAD choosing the steps, 4 runs (2 to 3 atoms): 11 to 20 s each on 8 vCPUs (AMD EPYC).", "r²SCAN+rVV10 single point of a molecule in the DFT code, with a search for lower electronic states, 4 runs (2 to 3 atoms): 12 to 50 s each on 8 vCPUs (AMD EPYC, Intel Xeon).", "r²SCAN+rVV10 search for saddles and their ends in the DFT code, with the learned potential PET-MAD choosing the steps (83 atoms): 10,489 s on 16 vCPUs (Intel Xeon).", "search for the lowest product with the learned potential PET-MAD and D3(BJ), 2 runs (80 to 83 atoms): 290 to 311 s each on 16 vCPUs (AMD EPYC).", "first guesses at the step's saddles with the learned potential PET-MAD and D3(BJ) (80 atoms): 318 s on 16 vCPUs (AMD EPYC).", "relaxations with a learned potential, and not DFT (77 atoms): 39 s on one shared H100.", "checks of the proposed structures with the learned potential PET-MAD and D3(BJ) (80 atoms): 31 s on 8 vCPUs (AMD EPYC).", "relaxations with the learned potential PET-MAD and D3(BJ) (77 atoms): 42 s on 8 vCPUs (AMD EPYC).", "rev-vdW-DF2 single point, with a search for lower electronic states, 2 runs (77 to 78 atoms): 66 to 96 s each on 16 vCPUs (Intel Xeon, Intel Xeon 6975P-C).", "RPBE single point, with a search for lower electronic states, 2 runs (77 to 78 atoms): 53 to 111 s each on 16 vCPUs (AMD EPYC, Intel Xeon).", "HSE06-D3(BJ) single point, with a search for lower electronic states, 2 runs (77 to 78 atoms): 19 to 20 s each on one H100.", "ωB97M-V single point, with a search for lower electronic states, 2 runs (77 to 78 atoms): 56 to 62 s each on one H100.", "rev-vdW-DF2 single point of a molecule in the DFT code, with a search for lower electronic states, 4 runs (2 to 3 atoms): 9 to 13 s each on 8 vCPUs (AMD EPYC).", "RPBE single point of a molecule in the DFT code, with a search for lower electronic states, 4 runs (2 to 3 atoms): 6 to 7 s each on 8 vCPUs (AMD EPYC).", "HSE06-D3(BJ) single point of a molecule in the DFT code, with a search for lower electronic states, 4 runs (2 to 3 atoms): 11 to 14 s each on 8 vCPUs (AMD EPYC).", "ωB97M-V single point of a molecule in the DFT code, with a search for lower electronic states, 4 runs (2 to 3 atoms): 30 to 38 s each on 8 vCPUs (AMD EPYC).", "rev-vdW-DF2 single points on 4 structures in the DFT code, with a search for lower electronic states (83 atoms): 629 s on 16 vCPUs (Intel Xeon).", "RPBE single points on 4 structures in the DFT code, with a search for lower electronic states (83 atoms): 503 s on 16 vCPUs (Intel Xeon).", "HSE06-D3(BJ) single points on 4 structures in the DFT code, with a search for lower electronic states (83 atoms): 75 s on one H100.", "ωB97M-V single points on 4 structures in the DFT code, with a search for lower electronic states (83 atoms): 236 s on one H100.", "r²SCAN+rVV10 force constants by finite differences in the DFT code, 5 runs (77 to 83 atoms): 1,254 to 3,857 s each on 16 vCPUs (AMD EPYC, Intel Xeon).", "r²SCAN+rVV10 force constants by finite differences in the DFT code, 4 runs (2 to 3 atoms): 25 to 36 s each on 8 vCPUs (AMD EPYC)."]}